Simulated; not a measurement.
{"material": "amorphous TiO₂", "defect": "interstitial Co", "method": "These results are calculated by density functional theory, in the hybrid HSE06 unless a key names another functional. The film is modelled by 6 periodic cells, with no surface, which were chosen from 8 for a low energy and a wide gap. First the learned potential PET-MAD-S 1.6 quenched them from the melt at about 50 K/ps, with springs to keep hot anions from pairing. r²SCAN then aged each by keeping whichever of over 100 local disturbances lowered it, and r²SCAN+rVV10 relaxed it to zero stress. Plain r²SCAN then relaxed its atoms once more. Each site is a random hollow of a cell. The film only relaxes about the defect, and isn't melted or annealed with it, so an impurity that was there during growth may be bonded otherwise. The search can move the defect by a bond or more, and to another place at each charge. Our plane-wave PAW DFT code relaxed each charge at fixed volume and spin, first in r²SCAN (500 eV) from distorted starts and from the neighbouring charges' structures, and then in HSE06 (450 eV) from the best of those, and at some sites also from the bond that two holes make in the cell with nothing added, at Γ. Spin–orbit coupling and zero-point motion are left out. Charged cells have Kumagai and Oba's correction, and vertical levels that of Gake et al., both in our own code, with the film's dielectric constants from perturbation theory in r²SCAN, at Γ in one to three of its cells. A carrier that is trapped away from the defect gets a point charge of its own, even in a neutral cell. Where such a neutral has one pair and no spin, the defect's point charge is shifted by the dipole of the ions' moves. With a distant carrier the correction is rough, and can be off by more than the error stated below.", "known_error": "In our tests, mostly on vacancies, H and main-group guests in oxides and nitrides, a site's thermodynamic level in HSE06 moved by 0.05 eV in VASP at the same structures (root mean square), by 0.2 in a cell four times as large, and by 0.2 with 60% more starts, which moved a mean of six sites by 0.1. Most hardly moved, and a few by 1 eV or more. Those starts moved HSE06's vertical levels by 0.4 eV, and formation energies in both HSE06 and r²SCAN by 0.2, apart from two sites in Si₃N₄. Where we compared them, HSE06's gaps of such cells lay from about 1.5 eV under measured ones (SiO₂ and AlN) to about 1 over (Nb₂O₅), so whether a level near an edge is in a real film's gap isn't settled.", "check_against_measurements": "In HSE06, eleven vertical levels in amorphous oxides were 0.9 eV from measured absorption, photoemission and detrapping energies (root mean square), which misses our bar of 0.6, though an absorption also has the attraction that these leave out. The error in a change was 1.2 eV, against 2.1 for predicting none. HSE06's thermodynamic levels in two silicate glasses failed against redox potentials in melts: under 80% of pairs were in order, and changes were worse than predicting none. A melt compensates each charge and these cells don't, and the errors follow the defect's charge, by about 1 eV for each unit.", "definitions": "A level is the Fermi level at which two relaxed charges are equal in energy, whatever barrier lies between them. A vertical level keeps the atoms of its first charge, and has no attraction between electron and hole. Each method's edges are its own highest filled and lowest empty levels of the same cell with nothing added. They can be tail states, and they and the film's own traps can lie on the miscoordinated atoms that a fast quench leaves. U is the level at which a charge gains an electron less that at which it loses one. It is given only at sites where every carrier is on or beside the defect, and the spin on the Co changes in both steps with no bond between anions made or broken, so its mean needn't be the difference of the mean levels. A carrier counts as spread if under about half of it lies in a sphere of 15 atoms' volume. So small a cell can't hold a shallow, hydrogen-like state. A state with no unpaired electron is spin-restricted. Each method has its own state of each charge, which is the lowest that it found before any correction, except that one with a spread carrier has to be 0.7 eV lower to count, and one with a carrier trapped elsewhere 0.5 eV. Charges that weren't tried can be lower, as the film itself can trap further carriers. A bond is any contact within 0.45 Å of the covalent radii's sum that no third atom bridges at over 80°. But two cations, or two anions, that have two N or O neighbours in common count as bonded only if they share a filled orbital near the gap. Formation energies have the Fermi level at the method's own valence edge, and exchange atoms with fcc Co. They leave out what the glass itself gained, where undoing the defect shows a gain. If the Co held all the change, its formal valence would be the charge. An atom's spin or share is that in its Voronoi cell. Where a state lists contacts between the film's cations, two that have an N or O neighbour in common appear only if they share a filled orbital near the gap. A real bond can be missing from that list.", "charges_tried": ["+4", "+3", "+2", "+1", "0"], "site": "1 of 6", "place_angstrom": [3.86, 8.02, 8.79], "the_host_cells_atoms_by_number_of_bonds_in_r2scan": {"O": {"2": 14, "3": 55, "4": 3}, "Ti": {"4": 1, "5": 11, "6": 22, "7": 2}}, "structure_before_relaxing_made_from_the_r2scan_host": {"lattice_angstrom": [[10.664, 0.099, 0.021], [0.099, 10.546, 0.112], [0.021, 0.118, 11.075]], "positions_angstrom": {"O1": [8.8, 3.4, 10.56], "O2": [9.72, 7.33, 10.16], "O3": [4.75, 6.49, 8.78], "O4": [3.1, 1.81, 10.62], "O5": [5.94, 9.86, 2.09], "O6": [5.13, 2.06, 8.07], "O7": [6.82, 10.5, 8.27], "O8": [3.29, 4.92, 2.75], "O9": [7.16, 10.32, 5.16], "O10": [10.29, 5.09, 1.02], "O11": [1.79, 2.48, 8.04], "O12": [2.86, 7.14, 7.31], "O13": [4.77, 0.85, 5.67], "O14": [10.26, 10.37, 5.11], "O15": [7.7, 7.9, 4.35], "O16": [4.46, 7.49, 2.28], "O17": [3.17, 9.18, 0.49], "O18": [6.52, 1.99, 11.0], "O19": [8.03, 10.03, 11.21], "O20": [10.56, 7.24, 7.83], "O21": [1.97, 7.42, 9.89], "O22": [2.68, 9.36, 2.98], "O23": [3.44, 0.05, 8.22], "O24": [3.84, 6.53, 4.94], "O25": [1.55, 10.35, 9.68], "O26": [4.18, 1.03, 3.21], "O27": [5.15, 9.0, 4.48], "O28": [8.65, 10.0, 3.05], "O29": [1.54, 6.83, 1.8], "O30": [9.84, 3.79, 7.91], "O31": [1.67, 1.27, 3.7], "O32": [7.6, 3.96, 4.65], "O33": [9.68, 2.14, 3.57], "O34": [9.09, 7.87, 1.73], "O35": [2.23, 4.7, 11.14], "O36": [9.08, 6.11, 3.54], "O37": [8.79, 5.57, 6.03], "O38": [9.51, 9.46, 8.94], "O39": [1.17, 9.17, 7.6], "O40": [0.3, 9.16, 2.86], "O41": [4.83, 3.27, 4.34], "O42": [8.1, 3.45, 1.87], "O43": [4.47, 4.78, 6.66], "O44": [0.3, 9.07, 0.34], "O45": [8.47, 1.62, 6.17], "O46": [6.2, 7.94, 11.08], "O47": [2.41, 3.32, 5.16], "O48": [3.74, 4.14, 9.2], "O49": [6.92, 1.63, 3.42], "O50": [5.19, 10.28, 10.47], "O51": [0.47, 2.68, 10.43], "O52": [5.61, 3.86, 1.54], "O53": [7.49, 5.64, 0.33], "O54": [6.21, 4.44, 9.73], "O55": [10.56, 7.53, 4.98], "O56": [2.18, 8.62, 5.2], "O57": [6.32, 6.72, 5.97], "O58": [9.71, 1.13, 1.04], "O59": [5.24, 8.75, 7.02], "O60": [1.5, 4.92, 8.7], "O61": [6.12, 5.5, 3.34], "O62": [4.41, 6.05, 11.19], "O63": [0.78, 4.79, 3.56], "O64": [0.85, 3.05, 1.94], "O65": [8.29, 8.88, 6.92], "O66": [8.31, 1.38, 9.09], "O67": [10.45, 3.67, 5.52], "O68": [1.2, 5.61, 6.14], "O69": [10.38, 1.09, 7.86], "O70": [7.39, 6.85, 8.74], "O71": [2.15, 0.57, 5.9], "O72": [7.06, 3.81, 7.34], "Ti73": [9.82, 2.92, 1.1], "Ti74": [3.1, 5.91, 9.79], "Ti75": [6.64, 3.42, 3.13], "Ti76": [5.33, 3.8, 8.12], "Ti77": [3.32, 10.65, 10.24], "Ti78": [4.73, 5.55, 1.94], "Ti79": [8.93, 7.76, 8.34], "Ti80": [7.44, 5.97, 4.61], "Ti81": [0.98, 4.05, 7.27], "Ti82": [3.41, 1.68, 4.71], "Ti83": [3.72, 8.1, 3.95], "Ti84": [9.38, 8.11, 3.58], "Ti85": [5.81, 10.7, 3.7], "Ti86": [1.64, 8.59, 1.57], "Ti87": [0.62, 2.85, 3.87], "Ti88": [0.65, 8.61, 9.5], "Ti89": [4.6, 6.89, 6.95], "Ti90": [1.29, 10.05, 4.34], "Ti91": [9.83, 2.5, 9.2], "Ti92": [6.24, 6.41, 10.04], "Ti93": [1.54, 0.41, 7.6], "Ti94": [1.39, 4.95, 1.73], "Ti95": [1.28, 7.54, 6.52], "Ti96": [9.12, 6.42, 0.58], "Ti97": [3.77, 4.58, 4.9], "Ti98": [5.05, 0.29, 7.38], "Ti99": [10.35, 5.62, 4.93], "Ti100": [9.4, 9.91, 1.3], "Ti101": [5.06, 8.83, 0.93], "Ti102": [8.68, 0.77, 4.37], "Ti103": [2.23, 3.2, 9.84], "Ti104": [8.46, 3.6, 6.33], "Ti105": [6.75, 8.65, 5.86], "Ti106": [7.0, 3.58, 0.18], "Ti107": [6.84, 0.49, 10.09], "Ti108": [8.76, 10.77, 7.73], "Co109": [3.86, 8.02, 8.79]}}, "gap_in_hse06_ev": 4.27, "gap_in_r2scan_ev": 3.01, "levels": [{"charges": "+4/+3", "above_valence_edge_in_hse06_ev": 1.35, "below_conduction_edge_in_hse06_ev": 2.92, "above_valence_edge_in_r2scan_ev": 0.53, "notes_on_hse06": ["Here a carrier lies mainly on the film's atoms beyond the defect's first neighbours at charge +4, in a trap that the film has anyway or that the defect made."]}, {"charges": "+3/+2", "above_valence_edge_in_hse06_ev": 1.5, "below_conduction_edge_in_hse06_ev": 2.77, "above_valence_edge_in_r2scan_ev": 1.39}, {"charges": "+2/+1", "above_valence_edge_in_hse06_ev": 3.39, "below_conduction_edge_in_hse06_ev": 0.88, "above_valence_edge_in_r2scan_ev": 2.66, "notes_on_hse06": ["Here a carrier lies mainly on the film's atoms beyond the defect's first neighbours at charge +1, in a trap that the film has anyway or that the defect made."]}, {"charges": "+1/0", "above_valence_edge_in_hse06_ev": 3.88, "below_conduction_edge_in_hse06_ev": 0.39, "above_valence_edge_in_r2scan_ev": 2.83, "notes_on_hse06": ["Here a carrier lies mainly on the film's atoms beyond the defect's first neighbours at charge +1 and 0, in a trap that the film has anyway or that the defect made."]}], "vertical_levels": [{"from_charge": "+3", "to_charge": "+2", "above_valence_edge_in_hse06_ev": 2.35, "below_conduction_edge_in_hse06_ev": 1.92}, {"from_charge": "+2", "to_charge": "+3", "above_valence_edge_in_hse06_ev": 0.57, "below_conduction_edge_in_hse06_ev": 3.7}], "states_in_hse06": [{"charge": "+4", "unpaired_electrons": 3, "carriers": "some trapped elsewhere in the film", "lowest_of_the_charges_tried_at_fermi_levels": "below 1.35 eV", "formation_energy_in_r2scan_ev": -6.08, "correction_included_in_hse06_ev": 1.37, "bonds_of_the_added_Co": "O at 2.00, O at 2.04, O at 2.06, O at 2.11, O at 2.11, O at 2.13 Å", "new_bonds_between_anions": ["O48–O60 at 1.44 Å"], "atoms_with_most_spin": [{"atom": "Co109", "spin": 2.7}], "trapped_pairs": [{"what": "two holes, in a new bond", "mainly_on": [{"atom": "O48", "from_the_added_atom_angstrom": 5.6, "bonds": "O at 1.44, Ti at 1.97, Ti at 2.11, Ti at 2.20 Å"}, {"atom": "O60", "from_the_added_atom_angstrom": 4.8, "bonds": "O at 1.44, Ti at 2.01, Ti at 2.30 Å"}]}], "other_minima": [{"uncorrected_energy_over_this_in_hse06_ev": 0.59, "unpaired_electrons": 1, "carriers": "on or beside the defect"}, {"uncorrected_energy_over_this_in_hse06_ev": 0.85, "unpaired_electrons": 3, "carriers": "on or beside the defect"}, {"uncorrected_energy_over_this_in_hse06_ev": 0.87, "unpaired_electrons": 5, "carriers": "on or beside the defect"}], "unpaired_electrons_tried_in_either_method": [1, 3, 5], "starts": {"HSE06": 4, "r²SCAN": 26}, "largest_force_ev_per_angstrom": 0.021, "relaxed_positions_of_atoms_that_moved_over_0.15_angstrom": {"O6": [5.25, 2.09, 8.5], "O7": [6.91, 10.54, 8.39], "O12": [2.93, 7.27, 7.15], "O13": [4.82, 1.2, 6.02], "O18": [6.62, 2.03, 11.12], "O26": [4.21, 0.84, 3.47], "O30": [9.99, 3.82, 7.81], "O46": [6.13, 8.0, 10.89], "O47": [2.4, 3.3, 5.32], "O48": [3.5, 4.15, 9.01], "O59": [5.23, 9.07, 7.03], "O60": [2.36, 4.85, 8.46], "O68": [1.1, 5.54, 6.3], "O71": [2.26, 0.49, 6.01], "Ti74": [3.13, 6.03, 9.89], "Ti76": [5.48, 3.77, 8.14], "Ti81": [1.04, 3.79, 6.9], "Ti82": [3.47, 1.63, 4.88], "Ti85": [5.92, 10.62, 3.61], "Ti87": [0.61, 2.75, 3.74], "Ti89": [4.58, 6.49, 6.8], "Ti91": [9.76, 2.64, 9.18], "Ti93": [1.45, 0.53, 7.75], "Ti97": [3.69, 4.52, 4.7], "Ti98": [5.15, 0.43, 7.58], "Ti103": [2.14, 3.15, 10.03], "Co109": [3.25, 9.26, 6.84]}}, {"charge": "+3", "unpaired_electrons": 4, "carriers": "on or beside the defect", "lowest_of_the_charges_tried_at_fermi_levels": "above 1.35 eV and below 1.50 eV", "formation_energy_in_r2scan_ev": -5.55, "correction_included_in_hse06_ev": 0.96, "bonds_of_the_added_Co": "O at 1.86, O at 1.97, O at 1.97, O at 2.05, O at 2.08, O at 2.08 Å", "atoms_with_most_spin": [{"atom": "Co109", "spin": 3.14}, {"atom": "O59", "spin": 0.21, "from_the_added_atom_angstrom": 1.9, "bonds": "Co at 1.86, Ti at 1.96, Ti at 2.06 Å"}, {"atom": "O56", "spin": 0.14, "from_the_added_atom_angstrom": 2.0, "bonds": "Ti at 1.96, Co at 1.97, Ti at 2.02, Ti at 2.15 Å"}, {"atom": "O12", "spin": 0.14, "from_the_added_atom_angstrom": 2.0, "bonds": "Ti at 1.88, Ti at 1.93, Co at 1.97 Å"}], "other_minima": [{"uncorrected_energy_over_this_in_hse06_ev": 0.13, "unpaired_electrons": 0}, {"uncorrected_energy_over_this_in_hse06_ev": 0.14, "unpaired_electrons": 2}, {"uncorrected_energy_over_this_in_hse06_ev": 1.67, "unpaired_electrons": 2, "carriers": "some trapped elsewhere in the film"}, {"uncorrected_energy_over_this_in_hse06_ev": 1.67, "unpaired_electrons": 4, "carriers": "some trapped elsewhere in the film"}, {"uncorrected_energy_over_this_in_hse06_ev": 3.76, "unpaired_electrons": 0, "carriers": "some trapped elsewhere in the film"}], "unpaired_electrons_tried_in_either_method": [0, 2, 4], "starts": {"HSE06": 6, "r²SCAN": 19}, "largest_force_ev_per_angstrom": 0.041, "relaxed_positions_of_atoms_that_moved_over_0.15_angstrom": {"O3": [4.77, 6.33, 8.65], "O6": [5.28, 2.06, 8.63], "O12": [2.96, 7.29, 7.17], "O13": [4.76, 1.36, 6.07], "O18": [6.64, 2.01, 11.15], "O26": [4.24, 0.81, 3.48], "O39": [1.34, 9.17, 7.6], "O41": [4.86, 3.26, 4.19], "O43": [4.4, 4.62, 6.57], "O46": [6.12, 7.98, 10.86], "O47": [2.42, 3.24, 5.0], "O59": [5.1, 9.16, 6.95], "O71": [2.3, 0.4, 5.98], "Ti82": [3.43, 1.61, 4.84], "Ti83": [3.79, 8.01, 3.84], "Ti85": [5.96, 10.6, 3.56], "Ti89": [4.56, 6.4, 6.75], "Ti93": [1.43, 0.57, 7.75], "Ti95": [1.17, 7.44, 6.48], "Ti97": [3.72, 4.49, 4.61], "Ti98": [5.15, 0.54, 7.59], "Co109": [3.25, 9.21, 6.85]}}, {"charge": "+2", "unpaired_electrons": 3, "carriers": "on or beside the defect", "lowest_of_the_charges_tried_at_fermi_levels": "above 1.50 eV and below 3.39 eV", "formation_energy_in_r2scan_ev": -4.16, "correction_included_in_hse06_ev": 0.57, "bonds_of_the_added_Co": "O at 1.99, O at 2.05, O at 2.06, O at 2.10, O at 2.11, O at 2.12 Å", "atoms_with_most_spin": [{"atom": "Co109", "spin": 2.69}], "unpaired_electrons_tried_in_either_method": [1, 3], "starts": {"HSE06": 1, "r²SCAN": 14}, "largest_force_ev_per_angstrom": 0.039, "relaxed_positions_of_atoms_that_moved_over_0.15_angstrom": {"O3": [4.77, 6.36, 8.67], "O6": [5.32, 2.04, 8.61], "O7": [6.92, 10.53, 8.39], "O12": [2.94, 7.23, 7.17], "O13": [4.75, 1.32, 6.07], "O18": [6.64, 2.03, 11.15], "O26": [4.22, 0.84, 3.48], "O41": [4.88, 3.29, 4.2], "O43": [4.4, 4.62, 6.59], "O46": [6.12, 7.98, 10.9], "O47": [2.42, 3.24, 5.01], "O59": [5.23, 9.14, 7.0], "O71": [2.26, 0.45, 5.99], "Ti76": [5.35, 3.75, 8.27], "Ti82": [3.39, 1.59, 4.87], "Ti85": [5.93, 10.62, 3.59], "Ti89": [4.55, 6.41, 6.76], "Ti93": [1.44, 0.53, 7.75], "Ti97": [3.73, 4.49, 4.63], "Ti98": [5.15, 0.47, 7.56], "Co109": [3.25, 9.23, 6.88]}}, {"charge": "+1", "unpaired_electrons": 4, "carriers": "some trapped elsewhere in the film", "lowest_of_the_charges_tried_at_fermi_levels": "above 3.39 eV and below 3.88 eV", "formation_energy_in_r2scan_ev": -1.5, "correction_included_in_hse06_ev": 0.3, "bonds_of_the_added_Co": "O at 1.98, O at 2.05, O at 2.07, O at 2.09, O at 2.12, O at 2.13 Å", "atoms_with_most_spin": [{"atom": "Co109", "spin": 2.69}, {"atom": "Ti74", "spin": 0.84, "from_the_added_atom_angstrom": 4.4, "bonds": "O at 1.97, O at 2.02, O at 2.06, O at 2.09, O at 2.16, O at 2.17 Å"}], "other_minima": [{"uncorrected_energy_over_this_in_hse06_ev": 0.32, "unpaired_electrons": 2}, {"uncorrected_energy_over_this_in_hse06_ev": 0.57, "unpaired_electrons": 2, "carriers": "on or beside the defect"}], "unpaired_electrons_tried_in_either_method": [0, 2, 4], "starts": {"HSE06": 3, "r²SCAN": 17}, "largest_force_ev_per_angstrom": 0.041, "relaxed_positions_of_atoms_that_moved_over_0.15_angstrom": {"O3": [4.87, 6.3, 8.61], "O6": [5.39, 2.02, 8.63], "O7": [6.91, 10.49, 8.39], "O13": [4.73, 1.36, 6.09], "O18": [6.65, 2.02, 11.17], "O24": [3.83, 6.41, 4.84], "O26": [4.23, 0.84, 3.5], "O41": [4.92, 3.33, 4.17], "O43": [4.39, 4.6, 6.56], "O46": [6.11, 7.99, 10.86], "O47": [2.43, 3.22, 4.98], "O59": [5.22, 9.14, 6.99], "O71": [2.26, 0.42, 5.98], "Ti76": [5.35, 3.74, 8.28], "Ti82": [3.36, 1.56, 4.89], "Ti85": [5.94, 10.62, 3.58], "Ti89": [4.56, 6.37, 6.76], "Ti93": [1.43, 0.53, 7.76], "Ti97": [3.73, 4.49, 4.59], "Ti98": [5.15, 0.47, 7.57], "Co109": [3.24, 9.2, 6.91]}}, {"charge": "0", "unpaired_electrons": 1, "carriers": "some trapped elsewhere in the film", "lowest_of_the_charges_tried_at_fermi_levels": "above 3.88 eV", "formation_energy_in_r2scan_ev": 1.33, "correction_included_in_hse06_ev": 0.01, "bonds_of_the_added_Co": "O at 2.04, O at 2.04, O at 2.04, O at 2.04, O at 2.21, O at 2.25, Ti at 2.53 Å", "atoms_with_most_spin": [{"atom": "Co109", "spin": 2.47}, {"atom": "Ti74", "spin": -0.85, "from_the_added_atom_angstrom": 4.1, "bonds": "O at 1.99, O at 2.07, O at 2.08, O at 2.11, O at 2.14, O at 2.19, O at 2.47 Å"}, {"atom": "Ti95", "spin": -0.53, "from_the_added_atom_angstrom": 2.5, "bonds": "O at 1.90, O at 1.96, O at 1.97, O at 2.01, O at 2.04, O at 2.07, Co at 2.53 Å"}], "other_minima": [{"uncorrected_energy_over_this_in_hse06_ev": 0.03, "unpaired_electrons": 3}], "unpaired_electrons_tried_in_either_method": [1, 3], "starts": {"HSE06": 5, "r²SCAN": 24}, "largest_force_ev_per_angstrom": 0.018, "relaxed_positions_of_atoms_that_moved_over_0.15_angstrom": {"O3": [4.94, 6.25, 8.59], "O6": [5.43, 2.0, 8.66], "O12": [2.96, 7.06, 7.4], "O13": [4.71, 1.43, 6.14], "O18": [6.65, 2.01, 11.19], "O24": [3.82, 6.4, 4.85], "O26": [4.24, 0.82, 3.56], "O31": [1.59, 1.13, 3.79], "O41": [4.95, 3.37, 4.13], "O43": [4.4, 4.56, 6.53], "O46": [6.11, 7.98, 10.85], "O47": [2.44, 3.19, 4.95], "O59": [5.2, 9.18, 6.95], "O61": [6.22, 5.62, 3.26], "O71": [2.24, 0.41, 6.01], "Ti74": [3.08, 5.94, 9.6], "Ti76": [5.38, 3.71, 8.29], "Ti78": [4.79, 5.56, 1.8], "Ti82": [3.33, 1.52, 4.94], "Ti85": [5.95, 10.61, 3.58], "Ti89": [4.56, 6.33, 6.76], "Ti93": [1.44, 0.53, 7.77], "Ti97": [3.73, 4.48, 4.57], "Ti98": [5.13, 0.45, 7.56], "Co109": [3.16, 9.05, 7.0]}}]}